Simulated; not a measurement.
{"formula": "Cu2MgSiS4", "space_group": "Pmn2_1", "property": "the gap in a hybrid made for molecules, with unscreened exchange at long range", "method": {"name": "a long-range corrected hybrid, starting from the crystal as relaxed in r²SCAN", "program": "dft", "settings": {"hybrid": "LC-wPBE"}, "run_in": "LC-ωPBE", "as_run": ["The DFT code calculated the crystal as relaxed in r²SCAN, with no atom moved, in LC-ωPBE, which has no exact exchange at short range and 100% at long range, on PBE."], "in_general": "CAM-B3LYP (Yanai et al., 2004) and LC-ωPBE (Vydrov and Scuseria, 2006) lack a crystal's screening. Spin–orbit coupling and zero-point motion are left out. Allowing for those, in our tests CAM-B3LYP's gaps were 1 to 3 eV too wide in semiconductors and main-group oxides, and LC-ωPBE's 4 to 5, reaching 5 and 7 with partly filled d shells. CAM-B3LYP was within about 1 eV in alkali halides and alkaline-earth fluorides. The DFT code gives the levels and the moments. Our own scripts find the band edges, taking levels between the k-mesh's points from a like hybrid of shorter range."}, "notes": ["The DFT code calculated the crystal as relaxed in r²SCAN, with no atom moved, in LC-ωPBE, which has no exact exchange at short range and 100% at long range, on PBE."], "values": {"band_gap_by_LC-ωPBE_in_eV": 8.06}, "structure": {"cell": {"a": 7.543, "b": 6.406, "c": 6.17}, "sites": [["Cu", "4b", 0.2479, 0.1766, 0], ["Mg", "2a", 0, 0.3439, 0.4897], ["Si", "2a", 0, 0.678, 0.9919], ["S", "2a", 0, 0.3587, 0.889], ["S", "2a", 0, 0.6953, 0.3389], ["S", "4b", 0.2284, 0.8379, 0.8691]], "relaxed_in": "r²SCAN", "starting_structure": "a measured one from the Crystallography Open Database"}, "notes_on_the_results": {"notes": ["Band gap (LC-ωPBE): 8.06 eV, direct, at Γ. r²SCAN's own gap is 2.22 eV, and direct."]}, "run_times": {"this_calculation": ["LC-ωPBE single point (16 atoms, 36 k-points): 79 s on 16 vCPUs (AMD EPYC).", "The DFT code, double-range-separated hybrid single point with band energies (16 atoms, 36 k-points, bands at 6 k-points): 2.5 min on 16 vCPUs (AMD EPYC).", "Together these used 62 vCPU-minutes."]}}